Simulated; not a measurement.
{"formula": "CdSbS2Cl", "space_group": "Pnma", "property": "point defect", "of": {"defect": "In on Cd's site"}, "method": {"name": "r²SCAN supercell at one k-point, searched from several starting structures in PBEsol, corrected for its size, and set against HSE06's band edges", "program": "VASP 6.6.1, with our DFT code for the band edges and the permittivity, and pydefect 0.10.1 for the correction"}, "notes": ["Charges from +1 to −1 were calculated, in a supercell of 60 atoms whose images lie 9.7 Å apart. There, at one mean-value k-point, away from Γ, VASP relaxed eleven defect structures with PBEsol, and then, with r²SCAN, the best at each charge that the defect held. A relaxation stops, often at its first step in the second functional, once it is predicted to gain under 4 meV more in the first or 8 meV in the second, and that gain is counted. One that runs out of steps may have up to 50 meV left. The size correction (after Kumagai and Oba) uses a static permittivity of 14 to 63 by axis.", "The remaining notes are on the crystal's structure and ground state.", "The gap in r²SCAN is typically 20 to 30% too narrow, by our tests."], "caution": "Some of these results are doubtful; see the notes after them.", "structure": {"cell": {"a": 9.689, "b": 3.923, "c": 12.589}, "sites": [["Cd", "4c", -0.0029, 0.25, 0.2321], ["Sb", "4c", 0.316, 0.25, 0.9654], ["S", "4c", 0.0516, 0.25, 0.6104], ["S", "4c", 0.2392, 0.25, 0.3324], ["Cl", "4c", 0.431, 0.25, 0.6084]], "relaxed_in": "r²SCAN", "starting_structure": "a measured one from the Crystallography Open Database"}, "values": {"host_band_gap_eV": 2.41, "stable_charges": null, "transition_levels": [{"charges": "+1/0", "above_valence_band_eV": null, "below_conduction_band_eV": null}, {"charges": "0/-1", "above_valence_band_eV": null, "below_conduction_band_eV": null}], "formation_energy_with_fermi_level_at_valence_band_top_eV": {"+1": -1.33, "0": null, "-1": 3.08}, "formation_energy_with_fermi_level_in_mid_gap_eV": null, "growth_for_these_energies": {"favours_the_defect": "most", "chemical_potentials_from_elements_at_0_K_eV": {"In": -1.23, "Cd": -1.2}, "in_equilibrium_with": ["elemental Sb", "solid CdCl₂ from the Materials Project", "solid CdIn₂S₄ from the Materials Project", "solid InSb₂S₄Cl from the Materials Project"]}, "unpaired_electrons": {"+1": 0, "0": 1, "-1": 0}}, "ground_state": {"method": "r²SCAN", "program": "our DFT code", "energy_above_hull_meV_per_atom": 0, "magnetic_order": "none"}, "notes_on_the_results": {"notes": ["Aligned by the mean electrostatic potential, HSE06's valence-band top lies 0.32 eV below r²SCAN's, and its conduction-band bottom 0.15 eV above r²SCAN's, whose gap is 1.94 eV with the supercell's settings. These values leave out spin–orbit coupling, which narrows the ground state's gap by 0.06 eV. Unless it is said below, a deep level stays put while those edges move, so its depth changes by that edge's shift.", "At a charge of +1, it has 2 Cl at 2.54 Å and 4 S at 2.58 to 2.69 Å, where Cd had 2 Cl at 2.60 Å and 4 S at 2.63 to 2.83 Å. At a charge of −1, it has 2 Cl at 2.84 Å and 4 S at 2.88 to 3.13 Å, where Cd had 2 Cl at 2.60 Å and 4 S at 2.63 to 2.83 Å, and lies 0.3 Å off the site. At a charge of 0 the defect has the localised electron. 42% of its orbital is on one In, with 15% in all on two S and 13% in all on two Cl nearby. The In's 2 bonds to Cl, of 2.54 Å, lengthen by 0.13 Å, and its 4 bonds to S, of 2.58 to 2.69 Å, lengthen by between 0.12 and 0.21 Å.", "The following capture's numbers are only for information, and aren't settled, since the energy of one of its two charges isn't. At a charge of 0 the defect can capture a hole from the valence-band top, which frees 2.16 eV. The atoms then move, by 3.5 amu^½ Å in mass-weighted distance, and give 0.69 eV to phonons, so the emission peaks at 1.47 eV. Of that relaxation, 0.18 eV is the correction for the cell's size, mostly for the ions' polarisation beyond it. The motion and its forces are only those within the cell. By the forces that set off that motion, the phonons' mean energy is 27 meV, and so the Huang–Rhys factor is 25. That makes the band 0.32 eV wide at half its height in the cold, and 0.47 eV at 300 K. The two states' parabolas cross 0.78 eV up, which is the classical barrier to capture without light. Any error in HSE06's gap passes into these energies.", "At a charge of 0 the electron is loosely trapped. In our tests such ones came out up to 1.1 eV deeper than in HSE06, so that charge's energy and levels aren't settled. That charge may be the lowest in mid-gap, so the energy there isn't settled.", "These numbers aren't settled, and are only for information. The charges that came out stable are +1, 0 and −1. With the Fermi level at the valence-band top, the formation energy came out at 0.83 eV at a charge of 0. A localised carrier's energy is from an orbital of the distorted cell without it, and moves with its band edge from r²SCAN to HSE06. Counted from the valence-band top, the runs put the level (+1/0) at 2.16 eV and the level (0/−1) at 2.25 eV. In mid-gap the formation energy came out at −0.13 eV.", "Cl₂ is taken as no richer than at 1000 K and 1 bar, and all else is at 0 K. With the Fermi level less than 1.33 eV above the valence-band top its energy is below zero, so it would form until it had pushed the Fermi level back.", "Only the nearest neighbours are listed, so longer bonds may be left out. HSE06 often makes so wide a gap too narrow, by a few tenths of an eV or, in the widest, by over 2 eV, so levels may lie further from one edge or both than is given, and one just inside the true gap may be missed. The edges' error also passes into the formation energies of charged states, and of those with a shallow or localised carrier."], "on_the_method": {"known_error": "Twenty donors' levels were 0.15 eV from measured ones on average, but the seven deeper than 0.1 eV were 0.4 off and the worst 1.4; formation energies were 0.5 eV off for Schottky and Frenkel pairs, nearly all in halides, and a like calculation of neutral oxygen vacancies was 0.8 eV off."}}, "run_times": {"this_property": ["Our DFT code, r²SCAN single point, 2 runs (20 atoms): 15 s (20 k-points) and 27 s (84 k-points) on 4 vCPUs (AMD EPYC).", "Our DFT code, HSE06 single point with band energies (20 atoms, 24 k-points, bands at 3 k-points): 2.1 min on 32 vCPUs (AMD EPYC).", "Our DFT code, r²SCAN single point with band energies (20 atoms, 48 k-points, bands at 4 k-points): 20 s on 4 vCPUs (AMD EPYC).", "Our DFT code, r²SCAN DFPT Γ-point phonons, permittivity and Born charges with their ground state (20 atoms, 40 k-points, further k-points of its own for the field's response): 2.2 min on 16 vCPUs (AMD EPYC).", "pydefect, finite-size charge corrections, 17 runs: 2 to 4 s each on 4 vCPUs (AMD EPYC), summing to 44 s.", "Its runs, timed or not, include those on the perfect crystal, and any on an element, but not those behind its hull of competing phases."]}}